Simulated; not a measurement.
{"film": "amorphous In–Ga–Zn oxide (In:Ga:Zn = 3:1:2)", "defect": "one added H", "series": "Added H atoms in amorphous In–Ga–Zn oxide (In:Ga:Zn = 3:1:2), from site to site", "method": "Plane-wave PAW DFT in our DFT code, at the one k-point (¼, ¼, ¼) and at the film's own fixed lattice. r²SCAN found the structures, with the middle of a smooth cutoff at 330 eV in the searches and then at 540 eV. HSE06, DD-PBE0 and HISS are single points at those structures, at 510 eV. DD-PBE0 has 1/ε∞ = 0.26 of exact exchange, by the film's calculated ε∞, and HISS is a double range-separated hybrid. An even number of electrons was relaxed without spin, and then tested for a lower magnetic state in r²SCAN, but in the hybrids only at saddles with a narrow gap. \"HSE06, relaxed\" is no single point, but has each structure converged again in HSE06. At each charge DFT relaxed starting structures about the site, and for a full shell that stayed there a learned potential proposed more. The lowest form at the site was taken, which needn't be the lowest in the cell. Where hops were searched, it then settled, step by step, into any lower minimum that it reaches with its electrons kept, either over less than 0.2 eV or, if that minimum is no hop away, by a way no higher than its lowest hop. Values are for the settled form unless they say otherwise. H was searched throughout one sphere, of radius 3.5 Å about an O, so its forms lie at different places. At +1 it's a hydroxyl. At −1 it was searched as H⁻ on metal, and separately as a hydroxyl beside two electrons that metals trap within 4.2 Å of the H, and a level takes the lower of those in each method unless it says otherwise. That second search mostly began by drawing two metals together as the O between them made way. It had no learned potential, hops or settling, so how fast its form arises is unknown, and charge 0 wasn't started from it. A formation energy has the Fermi level at the conduction edge, counts O from ½O₂ and H from ½H₂ at rest, and has Kumagai and Oba's correction for a charge's images. A level (q/q′) is the Fermi level at which those charges tie. Levels are counted from the same method's conduction edge in the perfect cell, with its atoms at rest, so a negative one is in the gap and a positive one in the band. That edge is at Γ, from a 2×2×2 mesh. Electrons that spread over more than a quarter of the atoms are the band's, and give no value. Atoms' shares and charges, lengths and harmonic wavenumbers are r²SCAN's. A free energy adds the ideal gas and three modes for each atom that comes or goes, and no other change in the film's vibrations or edges. To see whether the glass itself had relaxed, each full shell's form was undone, with any missing O put back in the best of up to 25 holes. A form one hop away wasn't, and may include such a gain. It's the end of one of the lowest few hops, and others may end lower. In, Ga and Zn count as bonded to O within 2.65, 2.35 and 2.5 Å, and to H within 2.45, 2.2 and 2.25. A bond to O is broken or made if it passes that by 0.15 Å on both sides. Coordinates are in Å from the O, the vacant site, the H or the middle of two H.", "film's_making": "The film is modelled by 7 cubic, periodic and stoichiometric cells of 168 atoms, with no surface and no hydrogen of their own. A learned potential cooled each from a melt, at 10 K/ps from 1,900 to 700 K, at no pressure. 1 more of this film's cells was dropped for beginning to crystallise. r²SCAN relaxed the cells to zero pressure, though a cube keeps a shear stress of about 1 GPa, and aged them: it put a vacancy (neutral, and +2) or a proton at each O, or a hydride beside each metal atom, relaxed, undid that and relaxed again, and kept any form that was over 0.04 eV lower with no O–O or metal–metal bond. A wider search can still find lower ones. A sputtered or ALD film isn't made so, and its structure may differ.", "known_errors": "At 34 sites r²SCAN's search was repeated with twice the effort and another seed. Of their 60 forms, 49 kept their energy within 0.05 eV. Seven came out lower, by up to 0.4 eV (about 30% of r²SCAN's gap), and four higher, by up to 0.75. Forms in five compositions were relaxed again in cells eight times as large, in r²SCAN at the lower cutoff and with no new search. Some bare vacancies then gave their electrons to the band, and fell by 0.4 to 1.5 eV (30% of r²SCAN's gap or more), so the small cell can hold forms that a film wouldn't. They were all three neutral ones whose filled level lay within 0.3 eV of the conduction edge, three of 13 from there to 0.7, and seven of nine at +1 within 0.6, but none of 13 deeper forms. With electrons kept at the defect, 39 levels moved by 0.05 eV (root mean square; 4% of that gap), and 81 formation energies by 0.06, but 20 others, in which more than five atoms move over 0.5 Å, by 0.18 (15%). At the same structures, 16 r²SCAN levels differed in VASP by 0.04 eV, and 40 formation energies by 0.07 (root mean squares; 3 and 5% of the gap). From each method's conduction edge, 29 levels lay on average 0.57 eV higher in r²SCAN than in the RPA with G₀W₀'s edge, and 0.40 higher in HSE06 (19 and 14% of G₀W₀'s gap). DD-PBE0's and HISS's differed from the RPA's by 2 and 5% of it (root mean squares), though their gaps are 17% wider. Those tests were made before the hydroxyl was searched at −1. With about twice the starts its energy stayed within 0.05 eV at 17 of 24 sites, fell at six, by up to 0.3 eV (about 25% of r²SCAN's gap), and rose at one, by 0.4. A site then also starts from the whole cell's other minima, which lowered about one in eight, by a median of 0.3 eV and up to 1.2. Others may be missed by as much. In cells eight times as large, 20 forms with two electrons trapped beside one H were relaxed again too. Five of the nine whose filled level lay over r²SCAN's conduction edge or within 0.3 eV of it gave them to the band, but none of 11 deeper ones. With their electrons kept, their levels moved by 0.05 eV (root mean square; 3% of r²SCAN's gap). With the hydroxyl, 13 r²SCAN levels differed in VASP by 0.02 eV (2% of the gap), and 11 lay on average 0.57 eV over the RPA's, HSE06's 0.36 over, DD-PBE0's 0.04 under and HISS's 0.06 over (19, 12, 1 and 2% of G₀W₀'s gap). The correction for images puts its whole charge at the H, which by a model of two point charges lowers its level by about 0.02 eV.", "lab_check": "We found no measured thermodynamic level or formation energy of this defect in an amorphous film, so those and their trends with composition are unchecked. r²SCAN and HSE06 make H a shallow donor in crystalline ZnO, In₂O₃ and β-Ga₂O₃, as H or muonium is observed to be, while DD-PBE0 and HISS put its (+1/−1) level 0.3 eV under β-Ga₂O₃'s conduction edge. In dense amorphous InGaZnO₄ each method makes the lowest H⁺ stabler than the lowest H⁻ up to the conduction edge, in all eight cells, and in HSE06 no neutral atom was stable at any of 58 sites, as measured carriers and muons imply. A hydroxyl beside two trapped electrons, which was searched after that check, is stabler than the cell's lowest H⁺ at the edge in one of them in DD-PBE0 and HISS, and in none in r²SCAN or HSE06. With no bar set, H⁻'s filled level there (at the 50 or so sites where it stood out from the valence band) was on average 27% shallower in HSE06 than a measured state that grows with H but may be OH's, and 3 to 6% deeper in HISS and DD-PBE0. Five of hydrogen's harmonic wavenumbers in crystalline ZnO and In₂O₃ were 5.3% from measured ones in r²SCAN (root mean square, with the stretches' anharmonicity taken out), which just misses our bar of 5%. HSE06's gap of amorphous InGaZnO₄ is 21% under measured ones, and DD-PBE0's and HISS's are 8 to 9% over.", "cell": {"atoms": "In36 Ga12 Zn24 O96", "side_Å": 13.01, "film's_density_g/cm³": 6.19}, "site": "cell 5, site 86, an O that was chosen at random, apart from its cell's others", "cell's_gap_eV": {"r²SCAN": 1.22, "HSE06": 2.31, "DD-PBE0": 3.1, "HISS": 3.22, "HSE06, relaxed": 2.38}, "calculated_static_permittivity_in_the_correction": 13.9, "charges": [{"charge": "+1", "starting_structures": "52, of which 15 went to another place or bonding", "hydrogen_is": "a hydroxyl", "hydrogen": [{"nearest_O_Å": 0.966, "next_O_Å": 2.52, "between_those_O_Å": 3.25, "nearest_O's_metals": "In at 2.21 Å (5 O), In at 2.26 Å (6 O), In at 2.37 Å (6 O)", "Bader_charge_e": 0.57}], "from_the_chosen_site_Å": 3.45, "film's_change": {"furthest_move": "Ga by 1.17 Å", "move_over_0.5_Å": "1 Ga", "bonds_broken": "2 In–O and 1 Ga–O", "bonds_made": "2 In–O, 1 Ga–O and 1 Zn–O"}, "atoms_within_3.5_Å_xyz": "H 0.00 0.00 0.00; O 0.75 0.41 -0.44; O -1.56 -1.85 -0.68; Ga -2.52 -0.28 -0.96; O 1.39 0.56 2.31; In 1.79 1.99 0.70; In 2.30 -1.26 -1.08; In 0.38 1.42 -2.43; Zn 0.95 -1.58 2.18; O -1.63 0.56 -2.30; O -2.85 0.42 0.67; O 2.25 -1.97 0.90; O 2.15 0.18 -2.67", "H's_wavenumbers_cm⁻¹": [3747, 719, 655], "formation_energy_eV": {"r²SCAN": -0.79, "HSE06": -0.6, "DD-PBE0": -0.27, "HISS": -0.3, "HSE06, relaxed": -0.6}, "of_which_the_images'_correction_in_r²SCAN_eV": 0.09, "to_add_for_a_free_energy_eV": {"for its H, against 0.05 bar of H₂": {"100 °C": 0.43}}}, {"charge": "0", "searched_without": "any start from the hydroxyl beside trapped electrons, which with one electron may be a form too, and the lowest", "starting_structures": "2, of which 2 gave electrons to the conduction band", "no_form": "r²SCAN found none here, and the hybrids weren't tried."}, {"charge": "−1", "searched_as": "H⁻ on metal", "starting_structures": "45, of which 3 went to another place or bonding and 10 gave electrons to the conduction band", "hydrogen_is": "H on metal", "hydrogen": [{"nearest_O_Å": 2.49, "its_metals": "Zn at 1.68 Å (3 O), In at 1.92 Å (5 O)", "Bader_charge_e": -0.48}], "from_the_chosen_site_Å": 3.03, "film's_change": {"furthest_move": "Zn by 1.28 Å", "move_over_0.5_Å": "2 Zn, 5 O and 1 In", "bonds_broken": "1 In–O and 2 Zn–O", "bonds_made": "4 In–O and 3 Zn–O"}, "atoms_within_3.5_Å_xyz": "H 0.00 0.00 0.00; Zn 0.77 -1.49 -0.15; In -1.79 0.68 0.17; Ga 1.07 1.27 1.69; O -0.38 2.28 0.94; O 0.17 -1.63 -2.07; O 2.06 -0.29 1.63; O -1.72 -0.10 2.11; O -2.55 -0.90 -1.01; O 1.84 1.87 -1.44; O 0.41 -2.68 1.32; O 2.61 -1.32 -0.86; O -1.68 2.00 -1.58; Zn -1.18 -1.89 2.26; In 2.03 -0.24 -2.55; Ga -1.68 -1.42 -2.57; In 0.06 3.30 -0.92", "H's_wavenumbers_cm⁻¹": [1620, 832, 619], "highest_filled_Kohn–Sham_level_with_over_8%_on_H,_where_near_or_over_the_valence_edge_eV": {"r²SCAN": -0.99, "HSE06": -1.93, "DD-PBE0": -2.71, "HISS": -2.75, "HSE06, relaxed": -1.95}, "formation_energy_eV": {"r²SCAN": 1.24, "HSE06": 1.23, "DD-PBE0": 0.88, "HISS": 0.88, "HSE06, relaxed": 1.19}, "of_which_the_images'_correction_in_r²SCAN_eV": 0.1}, {"charge": "−1", "searched_as": "a hydroxyl beside two trapped electrons", "starting_structures": "102, of which 55 gave electrons to the conduction band, 5 went to another place or bonding and 1 trapped their charge elsewhere in the film", "hydrogen_is": "a hydroxyl", "hydrogen": [{"nearest_O_Å": 0.971, "next_O_Å": 2.22, "between_those_O_Å": 3.15, "nearest_O's_metals": "Zn at 2.08 Å (4 O), In at 2.24 Å (6 O), In at 2.24 Å (5 O)", "Bader_charge_e": 0.56}], "trapped_electrons": {"of_the_highest_filled_level": "In with 3 O has 24% (and gains 0.72 e), In with 5 O has 14% (and gains 0.37 e)", "closest_of_those_metals": "In–In at 2.96 Å, against 3.73 in the perfect film"}, "from_the_chosen_site_Å": 2.75, "film's_change": {"furthest_move": "O by 1.63 Å", "move_over_0.5_Å": "4 O, 1 Zn and 1 Ga", "bonds_broken": "2 In–O, 1 Ga–O and 1 Zn–O", "bonds_made": "2 In–O, 1 Ga–O and 1 Zn–O"}, "atoms_within_3.5_Å_xyz": "H 0.00 0.00 0.00; O -0.80 0.45 0.32; O 2.08 -0.79 0.03; Zn 1.98 0.99 -0.82; O 0.52 1.09 -2.11; Zn -1.06 1.81 -1.23; In -1.85 -1.27 1.31; In -0.13 1.93 1.86; O 0.14 -2.27 1.44; O 0.10 -1.98 -2.00; O 1.86 1.99 0.85; In 1.09 -2.70 -0.37; O 0.51 0.23 2.91; Ga 0.13 -0.45 -3.00; In 1.98 -1.08 2.15; O -0.49 3.16 0.06", "H's_wavenumbers_cm⁻¹": [3631, 918, 714], "trapped_electrons'_Kohn–Sham_level_eV": {"r²SCAN": -0.24, "HSE06": -0.79, "DD-PBE0": -1.51, "HISS": -1.28}, "formation_energy_eV": {"r²SCAN": 1.46, "HSE06": 1.27, "DD-PBE0": 0.93, "HISS": 1.0}, "of_which_the_images'_correction_in_r²SCAN_eV": 0.11, "relaxed_at_+1,_in_r²SCAN_at_the_lower_cutoff": {"over_the_form_given_at_+1_eV": 0.13, "film's_furthest_atom_from_its_first_place_Å": 0.69}}], "level_(+1/−1)_from_the_conduction_edge_eV": {"r²SCAN": 1.02, "HSE06": 0.92, "DD-PBE0": 0.58, "HISS": 0.59, "HSE06, relaxed": 0.9}, "that_level_with_each_form_at_−1_eV": {"searched as H⁻ on metal": {"r²SCAN": 1.02, "HSE06": 0.92, "DD-PBE0": 0.58, "HISS": 0.59, "HSE06, relaxed": 0.9}, "searched as a hydroxyl beside two trapped electrons": {"r²SCAN": 1.12, "HSE06": 0.94, "DD-PBE0": 0.6, "HISS": 0.65}}, "stable_charge_at_the_conduction_edge,_before_any_hop": {"r²SCAN": "+1", "HSE06": "+1", "DD-PBE0": "+1", "HISS": "+1", "HSE06, relaxed": "+1"}, "those_methods_agree_on_it": true, "notes": ["At charge +1, the film doesn't go back once the defect is undone, but in r²SCAN stays 0.07 eV over where it began.", "In the second form at −1, in r²SCAN, the highest filled level lies over the conduction edge or within 0.3 eV of it, so in a larger cell the band may take its electrons.", "In the second form at −1, relaxing in HSE06 led to another structure, with a move of 0.6 Å, so that has no value.", "In the second form at −1, the film doesn't go back once the defect is undone, but in r²SCAN stays 0.61 eV over where it began."], "note_on_the_runs": "A run of rough relaxations has up to four, with the time of all and the steps of the longest.", "run_times": ["rough r²SCAN relaxations of a search, in our DFT code, 33 runs (168 to 169 atoms): 55 to 620 s each on 8 vCPUs (AMD EPYC).", "relaxations with a learned potential, and not DFT, 2 runs (169 atoms): 5 to 9 s each on one shared H100.", "r²SCAN relaxation and single point, in our DFT code, 7 runs (168 to 169 atoms): 215 to 639 s each on 8 vCPUs (AMD EPYC, Intel Xeon).", "single points in HSE06, DD-PBE0, HISS, with the search for lower states, in our DFT code, 3 runs (168 to 169 atoms): 41 to 50 s each on one H200.", "HSE06 relaxation and single point, in our DFT code, 3 runs (168 to 169 atoms): 25 to 26 s each on one H200.", "r²SCAN force constants by finite differences, in our DFT code, 3 runs (169 atoms): 175 to 365 s each on 8 vCPUs (AMD EPYC).", "the molecule H₂ in each method, in our DFT code (2 atoms): 46 s on one H200.", "rough r²SCAN relaxations of a search, in our DFT code, 28 runs (168 to 169 atoms): 189 to 1,278 s each on 4 vCPUs (AMD EPYC, Intel Xeon).", "single points in HSE06, DD-PBE0, HISS, with the search for lower states, in our DFT code (169 atoms): 49 s on one H100.", "HSE06 relaxation and single point, in our DFT code (169 atoms): 39 s on one H100.", "single points in r²SCAN, HSE06, DD-PBE0, HISS, with the search for lower states, in our DFT code (168 atoms): 123 s on one H200.", "single points in HSE06, with the search for lower states, in our DFT code (168 atoms): 37 s on one H200."]}